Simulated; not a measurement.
{"formula": "TaPd6Sn", "space_group": "P4/mmm", "property": "relaxed structure and formation energy", "method": {"name": "r²SCAN", "program": "dft", "known_error": "On alloys and other crystals with few anions or none in our tests, it missed measured formation enthalpies by 0.05 eV per atom and volumes by 1.5% on average. Its competing phases and elements may have used any of our builds. Put on one zero, their energies agreed within 0.13 meV per atom in nine of ten, but about one magnetic run in fifty ended in another state."}, "notes": ["A learned potential took the relaxation's first steps, and DFT finished it. No distortion of lower symmetry was looked for, except any that an order of spins or orbitals brings, so the crystal may be unstable against one.", "The values with spin–orbit coupling rest on a further run, with no atom moved. All the others leave it out.", "The hull is built from a list of measured and predicted phases of these elements, in the same method. Most of those were relaxed by a learned potential and then loosely by DFT, which in a few left the potential's cell as it was.", "In our tests the cohesive energies of 22 transition metals missed by 0.4 eV per atom on average, and a compound carries its elements' errors in proportion.", "The states at the Fermi level are averaged over about 0.1 eV.", "A label such as Pd1 counts that element's sites, in the structure's order.", "The formation energy is relative to bcc Ta, fcc Pd (ferromagnetic in r²SCAN, unlike the real metal; the moments lower that metal by about 10 meV per Pd atom) and grey Sn.", "Our list of phases has no other structure of this formula, so none was compared.", "r²SCAN puts grey tin, the reference for Sn, about 0.1 eV per atom too far below white tin, the metal (against the real difference in Mehl et al., arXiv:2010.07168). So a metal's formation energy can be about 0.1 eV too high for each Sn atom, as our fit to measured intermetallics also finds, with a wide scatter. That changes its energy above the hull only where elemental Sn is a competing phase."], "structure": {"cell": {"a": 3.961, "c": 7.97}, "sites": [["Ta", "1a", 0, 0, 0], ["Pd", "1c", 0.5, 0.5, 0], ["Pd", "1d", 0.5, 0.5, 0.5], ["Pd", "4i", 0, 0.5, 0.2379], ["Sn", "1b", 0, 0, 0.5]], "relaxed_in": "r²SCAN", "before_relaxation": {"source": "a calculated one from the Alexandria database", "space_group": "P4/mmm", "cell": {"a": 3.995, "c": 8.058}, "sites": [["Ta", "1a", 0, 0, 0], ["Pd", "1c", 0.5, 0.5, 0], ["Pd", "1d", 0.5, 0.5, 0.5], ["Pd", "4i", 0, 0.5, 0.2376], ["Sn", "1b", 0, 0, 0.5]]}}, "values": {"formation_energy_eV_per_atom": -0.481, "energy_above_hull_meV_per_atom": 14, "cohesive_energy_eV_per_atom": 4.96, "band_gap_eV": 0.0, "states_at_fermi_level_per_eV_per_atom": 0.43, "unenhanced_sommerfeld_coefficient_mJ_per_K2_per_mol_of_atoms": 1.02, "density_g_per_cm3": 12.46, "volume_Å3_per_atom": 15.63, "magnetic_order": "none", "formation_energy_with_spin_orbit_eV_per_atom": -0.479, "band_gap_with_spin_orbit_eV": 0.0, "states_at_fermi_level_with_spin_orbit_per_eV_per_atom": 0.45, "dimensions_of_bonding": 3, "is_polar": false, "nearest_neighbours_Å": {"Pd–Pd": 2.74, "Ta–Pd": 2.74, "Pd–Sn": 2.8}, "neighbours": {"Ta": "12 Pd (8 at 2.74 and 4 at 2.80 Å) [cuboctahedron]", "Pd1": "8 Pd at 2.74 Å and 4 Ta at 2.80 Å [cuboctahedron]", "Pd2": "4 Sn at 2.80 Å and 8 Pd at 2.88 Å [cuboctahedron]", "Pd3": "2 Ta at 2.74 Å, 8 Pd (2 at 2.74, 4 at 2.80 and 2 at 2.88 Å) and 2 Sn at 2.88 Å [cuboctahedron]", "Sn": "12 Pd (4 at 2.80 and 8 at 2.88 Å) [cuboctahedron]"}, "shortest_distances_of_other_pairs_Å": {"Ta–Ta": 3.96, "Sn–Sn": 3.96, "Ta–Sn": 3.98}, "lowest_mixture_of_other_formulas": [{"formula": "TaPd15Sn4", "space_group": "P4/mmm", "share_of_atoms": 0.625, "formation_energy_eV_per_atom": -0.503, "structure_is_from": "Alexandria"}, {"formula": "TaPd3", "space_group": "I4/mmm", "share_of_atoms": 0.375, "formation_energy_eV_per_atom": -0.481, "structure_is_from": "the Materials Project"}], "energy_above_that_mixture_meV_per_atom": 14}, "notes_on_the_results": {"notes": ["No lower state came from starting with parallel or opposed spins."]}, "run_times": {"relaxation_and_ground_state": ["The learned potential PET-MAD, first guess at the structure, which DFT may not use (8 atoms): 13 s on 4 vCPUs (AMD EPYC).", "r²SCAN single point, 10 runs: from 7 s (8 atoms, 294 k-points, light settings) to 24 s (16 atoms, 150 k-points, spin-polarised, light settings) on 4 vCPUs (AMD EPYC), summing to 2.2 min.", "r²SCAN single point, 2 runs (16 atoms, spin-polarised, light settings): 11 s (196 k-points) and 13 s (150 k-points) on 16 vCPUs (AMD EPYC).", "r²SCAN relaxation (8 atoms, 294 k-points, 5 steps): 14 s on 4 vCPUs (AMD EPYC).", "r²SCAN single point with band energies (8 atoms, 384 k-points, bands at 178 k-points): 18 s on 4 vCPUs (AMD EPYC).", "r²SCAN single point with density of states (8 atoms, 144 k-points, 1,152-point k-mesh for the density of states): 14 s on 4 vCPUs (AMD EPYC).", "r²SCAN+SOC single point with density of states (8 atoms, 144 k-points, 1,152-point k-mesh for the density of states): 19 s on 16 vCPUs (AMD EPYC).", "Together these used 24 vCPU-minutes."]}}